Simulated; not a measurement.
{"property": "capture of carriers at a defect's level", "host": "diamond", "formula": "C", "space_group": "Fd-3m", "defect": "Si on a site of C next to Sn on a site of C", "symbol": "Si_C–Sn_C", "level": "(-1/-2)", "series": ["Capture at the levels of Si_C–Sn_C in diamond", "Capture at the (-1/-2) level of Si_C in diamond, alone and with a neighbouring defect", "Capture at the (-1/-2) level of Sn_C in diamond, alone and with a neighbouring defect"], "method": "Every value is calculated by DFT, and not measured, in our plane-wave PAW DFT code. Each is under its method's name: the screened hybrid HSE06; DD-r²SCAN, which is r²SCAN with a share of 1/ε∞ = 0.173 of unscreened exact exchange; the middle-range hybrid HISS; or plain r²SCAN, whose gap is too narrow. The cell has 216 sites, on r²SCAN's lattice, with a shifted 2×2×2 k-mesh and smooth cutoffs centred on 390 eV (HSE06, DD-r²SCAN, HISS and r²SCAN). Each charge's start came from a search of many sites, shapes and spins in r²SCAN and HSE06, on an earlier build. HSE06 relaxed those starts. To find two states that a downhill path joins, one charge's structure is then given the other charge and relaxed. Each method relaxed both states at those spins, and followed each along the line through the minima, with closed shells kept unpolarised. Lower electronic states were searched for at both minima's structures, and not at the other points. The points take a looser SCF tolerance than the default, which moved a test's energy by under 0.2 meV. Where the carrier leaves its orbital on the defect, the difference of the two curves is extended as a straight line. Levels have Kumagai and Oba's correction (Phys. Rev. B 89, 195205), and count from that method's own band edges. Cross-sections follow Alkauskas, Yan and Van de Walle (Phys. Rev. B 90, 075202), on each method's anharmonic curves. All take HSE06's electron–phonon coupling with the bands within 26 meV of the edge, uncorrected for the cell's charge, and a point charge's Sommerfeld factor at HSE06's harmonic mean mass. That analysis is by our own code. There is no spin–orbit coupling, dispersion term, vibrational entropy or narrowing of the gap by vibrations.", "lab_check": {"result": "This kind missed most of the marks that were set before it was compared with measurements. Only its levels passed. The figures are HSE06's, mostly for Si, Ge and GaN, and no gate oxide or silicon nitride was checked.", "levels": "Passed in HSE06 and DD-r²SCAN, and missed in the other two. 55 of 57 were found, and missed by 0.13 eV on average (10% of the gap), and by up to 0.67. DD-r²SCAN's missed by 0.13, HISS's by 0.18 and r²SCAN's by 0.28. Differences within a host missed by 0.14 eV, which is 90% of their mean size, though those over 0.2 eV had the right sign in 93% of pairs. The only three in oxides (Ga₂O₃ and ZnO) were all about 0.4 eV too shallow (34 to 71% of their depth). HSE06's gaps of GaN and AlN are 8% too narrow, and the other hybrids' 5 to 16% too wide. Oxides' gaps may be further off.", "relaxation_energies": "Missed. 20 were too large by 0.17 eV on average (53% of the measured mean), as an offset and not a factor, and the other hybrids' were larger still. In GaN about 0.07 eV of that comes from how the measured ones are defined. Changes within a host were good to 28%, and those over 0.1 eV had the right sign in 96% of pairs. Ten phonon energies were 37% too low, largely as they leave out the ions beyond the cell.", "light": "Missed. All 16 energies were too low, by 0.45 eV on average (17%; DD-r²SCAN's missed by 12% and HISS's by 11%) and by up to 1.3 in ZnO, though changes over 0.2 eV within a host all had the right sign. Ten widths in GaN were within 11% on average, but their order was unreliable.", "cross_sections": "Missed badly. 30 of 44 got a value. The 16 that release under three times their relaxation energy were off by a median factor of 10, and by up to 10⁵. The other 14 were off by a median factor of about 6,000, and by up to 10¹⁰ or more, nearly all too low, as were all 7 at attractive centres.", "barriers": "Missed. The cross-sections' own had a value for only 11, which missed by 0.02 eV on average, or as much as their size. Of the 16 classical barriers on the curves, 8 were under 0.1 eV, and the rest were 0.12 to 2.3 eV. So a high barrier or a small cross-section here doesn't show that the real capture is slow."}, "known_error": "A random sample, of 69 levels of 25 defects, was repeated in HSE06 in a cell about twice as large, at one k-point. In gaps over 2 eV the levels moved by 0.3% of the gap on average, the relaxation energies by 1.5% of their mean and the barriers by 5% of theirs. In narrower gaps those were 1.3%, 7% and 27%, the last mostly in a few cases. Cross-sections typically moved under twofold, but at worst by over 10⁵ (in Ge). By the later, fuller set of those repeats, about one in nine distances between the minima, and one in seven Huang–Rhys factors, moved by 10% or more. Searching 26 crossings in all coordinates changed their barriers by about 20% of their mean, and lowered 5 by over 0.1 eV. In a small cell, VASP's HSE06 repeated 172 sums of the two relaxation energies to 0.3% of their mean in the wider gaps, and to 0.5% in the narrower. In one more it ended in another electronic state, and was 55% higher. A barrier that rests on an extended curve is rough. Searching 61 defects again, with three times the random moves, found a lower state at 7 of their 183 stable charges (4%).", "definitions": "Q is the mass-weighted distance along the straight line from the higher charge's minimum (x = 0) to the lower's (x = 1). A charge's relaxation energy is its energy at the other's structure above its own minimum. Its phonon energy is from the cell's curvature along Q about that minimum, and its Huang–Rhys factor counts the phonons in its relaxation. A barrier on the curves is the least classical energy at which the two states meet, with the carrier at its band's edge. Tunnelling or a crossing off the line can make a real activation energy far lower, and a repulsive centre's field adds to it. Marcus's is (released − λ)²/4λ, for the mean relaxation energy λ, where the two are within twofold. A capture is inverted if it releases more than the final charge's relaxation energy. Light's energies are vertical ones, between the level and that band's edge. They're given where they lie in the gap and both charges keep the carrier on the defect, and don't show that it glows. A width is at half height, for a Gaussian. It takes one vibration along the line for all those in the cell, and so is narrower than they would give wherever soft and stiff ones both take part. A cross-section is for direct capture by many phonons alone, into one final structure, and is the coefficient over √(3kT/m), with the density-of-states mass. It leaves out capture through excited or hydrogen-like states, other vibrations, Auger capture and light, so a real one can be far larger. The carrier is taken to be in its band, though many oxides trap holes by themselves. A host's atom between the sites, with an empty site beside it, has sometimes just swung aside by about 1 Å, with its bonds whole. A small v is a vacancy.", "notes_with_values_in_HSE06_unless_they_name_another_method": ["Some of these results are doubtful; see the notes after them."], "band_gap_eV": {"HSE06": 5.29, "DD-r²SCAN": 5.59, "HISS": 6.02, "r²SCAN": 4.36}, "level_above_valence_band_eV": {"HSE06": 4.28, "DD-r²SCAN": 4.45, "HISS": 4.67, "r²SCAN": 3.8}, "distance_between_the_minima_u½Å": {"HSE06": 0.88, "DD-r²SCAN": 0.89, "HISS": 0.96, "r²SCAN": 0.76}, "longest_move_of_an_atom_Å": {"HSE06": 0.12, "DD-r²SCAN": 0.12, "HISS": 0.12, "r²SCAN": 0.1}, "states": [{"charge": -1, "net_spin_μB": 1, "structure_in_HSE06": "One Si lies between the sites, with 7 C at 1.70 to 2.17 Å and 1 Sn at 2.37 Å. One Sn lies on a 4-fold site of C, with 6 C at 1.93 to 2.54 Å and 1 Si at 2.37 Å. A 4-fold site of C is empty, 1.05 Å from the Si and 1.36 Å from the Sn. Those two atoms are 2.37 Å apart. Of the host's other atoms, these have drawn apart: C–C from 1.54 to 2.20 Å and C–C from 1.54 to 2.37 Å.", "relaxation_energy_eV": {"HSE06": 0.19, "DD-r²SCAN": 0.23, "HISS": 0.29, "r²SCAN": 0.15}, "phonon_energy_meV": {"HSE06": 54, "DD-r²SCAN": 56, "HISS": 59, "r²SCAN": 51}, "Huang_Rhys_factor": {"HSE06": 3.6, "DD-r²SCAN": 4.0, "HISS": 5.0, "r²SCAN": 2.9}}, {"charge": -2, "net_spin_μB": 0, "structure_in_HSE06": "One Si lies between the sites, with 7 C at 1.74 to 2.20 Å and 1 Sn at 2.38 Å. One Sn lies on a 4-fold site of C, with 6 C at 1.93 to 2.53 Å and 1 Si at 2.38 Å. A 4-fold site of C is empty, 1.08 Å from the Si and 1.34 Å from the Sn. Those two atoms are 2.38 Å apart. Of the host's other atoms, these have drawn apart: C–C from 1.54 to 2.36 Å and C–C from 1.54 to 2.36 Å.", "relaxation_energy_eV": {"HSE06": 0.44, "DD-r²SCAN": 0.47, "HISS": 0.56, "r²SCAN": 0.33}, "phonon_energy_meV": {"HSE06": 71, "DD-r²SCAN": 72, "HISS": 73, "r²SCAN": 71}, "Huang_Rhys_factor": {"HSE06": 6.2, "DD-r²SCAN": 6.5, "HISS": 7.7, "r²SCAN": 4.6}}], "electron_capture": {"reaction": "Si_C–Sn_C(-1) + e⁻ → Si_C–Sn_C(-2)", "centre": "repulsive", "energy_released_eV": {"HSE06": 1.02, "DD-r²SCAN": 1.14, "HISS": 1.35, "r²SCAN": 0.55}, "barrier_on_the_curves_eV": {"r²SCAN": 0.02}, "Marcus's_barrier_eV": {"HISS": 0.49}, "emitted_light_eV": {"HSE06": 0.58, "DD-r²SCAN": 0.66, "HISS": 0.78, "r²SCAN": 0.22}, "its_width_at_0_K_eV": {"HSE06": 0.45, "DD-r²SCAN": 0.46, "HISS": 0.5}, "absorbed_light_that_frees_the_carrier_eV": {"HSE06": 1.21, "DD-r²SCAN": 1.36, "HISS": 1.64, "r²SCAN": 0.7}, "direct_multiphonon_cross_section_at_300_K_cm²": {"HSE06": 4.3e-20, "DD-r²SCAN": 2.1e-20, "HISS": 1.2e-20, "r²SCAN": 2.5e-19}, "its_range_among_the_hybrids_in_decades": 0.6, "in_HSE06": {"coupling_eV_per_u½Å": 0.025, "coupling_taken_at": "Si_C–Sn_C(-2)", "Sommerfeld_factor_at_300_K": 0.00065, "coefficient_at_300_K_cm³_per_s": 7.2e-13, "cross_section_cm²": {"150 K": 3e-21, "450 K": 1.8e-19}, "its_activation_energy_near_300_K_eV": 0.1}}, "hole_capture": {"reaction": "Si_C–Sn_C(-2) + h⁺ → Si_C–Sn_C(-1)", "centre": "attractive", "energy_released_eV": {"HSE06": 4.28, "DD-r²SCAN": 4.45, "HISS": 4.67, "r²SCAN": 3.8}, "barrier_on_the_curves_eV": {"HSE06": "not found, as the level stops moving", "DD-r²SCAN": "not found, as the level stops moving", "HISS": "not found, as the level stops moving", "r²SCAN": "not found, as the level stops moving"}, "Marcus's_barrier_eV": {"HISS": "over 2.5"}, "emitted_light_eV": {"HSE06": 4.08, "DD-r²SCAN": 4.23, "HISS": 4.38, "r²SCAN": 3.66}, "its_width_at_0_K_eV": {"HSE06": 0.14, "DD-r²SCAN": 0.15, "HISS": 0.14, "r²SCAN": 0.15}, "absorbed_light_that_frees_the_carrier_eV": {"HSE06": 4.72, "DD-r²SCAN": 4.92, "HISS": 5.23, "r²SCAN": 4.13}, "no_cross_section": "The curves give none."}, "agreement_between_methods": {"the_level_lies": {"in the gap's upper half": "HSE06, DD-r²SCAN, HISS and r²SCAN"}, "the_electron's_capture_is": {"inverted": "HSE06, DD-r²SCAN, HISS and r²SCAN"}, "the_hole's_capture_is": {"inverted": "HSE06, DD-r²SCAN, HISS and r²SCAN"}, "range_of_λ_among_the_hybrids_as_percent_of_its_mean": 30}, "atoms_in_HSE06": {"orbital_that_takes_the_carrier": "By Löwdin's projections at x = 0.5 and one k-point, which can make like atoms differ, it has 33% on C2 (mostly p), 18% on C5 (mostly p) and 12% on C1 (mostly p), and 3% on the half of the atoms that is furthest from the defect.", "bonds_and_near_distances_that_change_most_Å_from_-1_to_-2": ["C2–C5 2.20 → 2.37", "C2–Sn1 2.182 → 2.064", "C5–Si1 1.908 → 1.842", "C4–Si1 1.805 → 1.842", "C3–Si1 1.861 → 1.897", "C1–Si1 1.704 → 1.739", "C9–Si1 2.170 → 2.201"], "columns": "atom | place at x = 0, in Å from the defect's middle | move to x = 1, in Å | moments at x = 0 and 1, in μB", "nearest_atoms": ["Si1 | 0.78 -0.55 0.61 | 0.06 -0.05 -0.07 | 0.04 0.00", "Sn1 | -0.76 0.69 -0.70 | 0.02 -0.02 -0.02 | 0.04 0.00", "C1 | 0.65 1.15 0.73 | 0.01 -0.02 0.00 | 0.05 0.00", "C2 | 0.73 -0.85 -1.12 | -0.08 0.07 -0.05 | 0.30 0.00", "C3 | -0.93 -1.12 1.08 | 0.02 -0.01 0.00 | 0.00 0.00", "C4 | 1.90 -0.40 2.02 | 0.01 0.00 0.01 | 0.02 0.00", "C5 | 1.90 -2.06 0.30 | 0.02 -0.01 0.06 | 0.20 0.00", "C6 | 0.17 1.86 -1.92 | 0.00 0.01 -0.01 | 0.00 0.00", "C7 | -1.99 1.83 0.27 | 0.01 -0.01 -0.01 | 0.01 0.00", "C8 | -1.96 -0.31 -1.85 | -0.03 0.01 -0.02 | 0.02 0.00", "C9 | -0.04 -2.02 1.97 | 0.00 0.00 0.00 | 0.01 0.00"]}, "curves_in_HSE06": {"columns": "x | Q in u½Å | the cell's energy in eV above its own minimum, of Si_C–Sn_C(-1) | of Si_C–Sn_C(-2). Brackets mark a point that the curve leaves out, as one charge's electrons are changing their state there or before it, and a dash one that wasn't obtained.", "points": ["-3.51 | -3.08 | (1.664) | –", "-2.25 | -1.97 | 1.320 | (3.405)", "-1.44 | -1.26 | 0.593 | 2.292", "-0.75 | -0.66 | 0.161 | 1.280", "0.00 | 0.00 | 0.000 | 0.442", "0.25 | 0.22 | 0.016 | 0.253", "0.50 | 0.44 | 0.059 | 0.114", "0.75 | 0.66 | 0.121 | 0.029", "1.00 | 0.88 | 0.194 | 0.000", "1.55 | 1.36 | 0.422 | 0.147", "2.11 | 1.85 | 0.868 | 0.610", "2.67 | 2.34 | 1.620 | 1.411", "3.24 | 2.84 | (2.762) | 2.612"]}, "host_crystal": {"primitive_cell_Å": ["0.0000 1.7799 -1.7799", "-1.7799 -1.7799 0.0000", "0.0000 1.7799 1.7799"], "supercell_matrix": [[-3, 0, 3], [-3, 0, -3], [-3, -6, -3]], "nearest_image_Å": 10.7, "means_over_directions_in_r²SCAN": {"optical_permittivity": 5.78, "static_permittivity": 5.78}, "masses_of_one_band_and_valley_in_HSE06": {"electron": {"density_of_states": 0.48, "harmonic_mean": 0.37}, "hole": {"density_of_states": 0.61, "harmonic_mean": 0.33}}}, "notes_on_the_results": {"notes_with_values_in_HSE06_unless_they_name_another_method": ["In Si_C–Sn_C(-1), Si has left its site.", "Si_C–Sn_C(-1) is never the lowest charge (a negative U), by at least 0.29 eV: 0 and -2 are equal at 4.57 eV from the valence band's edge.", "In Si_C–Sn_C(-2), Si has left its site.", "In the search for starts this pair at -1 and -2 lay above its separated parts at every Fermi level, so there it isn't bound, and would last only while they can't move.", "In HSE06, DD-r²SCAN, HISS and r²SCAN the level stops moving along the line before it reaches the valence band. An excited state, which an extended curve may follow, or other motions could still take it there, so this doesn't show that holes are captured slowly.", "In HSE06, DD-r²SCAN and HISS the carrier moves to other atoms on the way to the valence band, and the curves follow it. Its first orbital might still reach the band."]}, "run_times": ["HSE06 relaxation and search for lower electronic states in our DFT code, 3 runs (216 atoms): 28 to 34 s each on one H100.", "HSE06 in our DFT code: both charges' relaxations, the points of both curves, and the searches for lower electronic states (216 atoms): 191 s on one H100.", "HSE06 relaxation of the perfect supercell, and band edges in the primitive cell, in our DFT code (216 atoms): 9 s on one H200.", "HSE06 electron–phonon couplings with the band edges in our DFT code (216 atoms): 113 s on one H100.", "DD-r²SCAN in our DFT code: both charges' relaxations, the points of both curves, and the searches for lower electronic states (216 atoms): 203 s on one H100.", "DD-r²SCAN relaxation of the perfect supercell, and band edges in the primitive cell, in our DFT code (216 atoms): 15 s on one H200.", "HISS in our DFT code: both charges' relaxations, the points of both curves, and the searches for lower electronic states (216 atoms): 217 s on one H100.", "HISS relaxation of the perfect supercell, and band edges in the primitive cell, in our DFT code (216 atoms): 27 s on one H200.", "r²SCAN in our DFT code: both charges' relaxations, the points of both curves, and the searches for lower electronic states (216 atoms): 984 s on 32 vCPUs (AMD EPYC 9755).", "r²SCAN relaxation of the perfect supercell, and band edges in the primitive cell, in our DFT code (216 atoms): 27 s on 32 vCPUs (Intel Xeon)."]}